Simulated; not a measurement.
{"material": "amorphous C₈₄H₁₆ at 2.665 g/cm³", "family": "covalent amorphous films", "design": {"base": "C", "second": "H", "second_percent": 16, "third": null, "third_percent": 0, "fourth": null, "fourth_percent": 0, "packing": 85}, "nominal_atomic_percent": {"C": 84.0, "H": 16.0}, "method": "One cell of this glass, which learned potentials quenched from the melt and DFT then relaxed. One cell's values scatter about the glass's. Springs hindered gas molecules from forming while it was hot, and where there is Si they also hinder any O from bonding to C or H. The density is an input. So fast a quench leaves far more dangling bonds than a real film has, and the composition may really crystallise or unmix. VASP then calculated the cells in r²SCAN+rVV10 at one k-point, without spin. A cell counts as relaxed if no force is over 0.15 eV/Å. A learned potential proposes how the ions follow a strain or a field, and directions in which it slides are pinned. That can leave one cell's modulus a fifth too high. The moduli are Voigt's averages, an upper bound. Neighbours are counted within 0.4 Å of the sum of their covalent radii but not across four-membered rings, and their means are over the atoms other than hydrogen. The mean bond length averages each kind of bond's median, and leaves out bonds to hydrogen. The formation energy is from the elements' crystals and molecules, whose runs had their own cutoff and k-meshes, with no correction. The electrons' responses are plain r²SCAN's. The spectrum is of independent electrons on a finer mesh, with the empty bands raised by HSE06's shift. The index is at 633 nm, from ε∞ in a finite field, with that spectrum's dispersion. A defect's absorption can pull a cell's index below √ε∞.", "check_against_measurements": {"summary": "Against measurements on deposited films, at their measured densities, this method's mean error, and its root-mean-square error in a change, were: Young's modulus 15% high and 31% (9 cases, and 4 with no value); index 31% high and 76% (10 cases, and 7 with no value); dielectric constant κ 4% low and 23% (13 cases, and 1 with no value). Over amorphous materials of all sorts, they were 1% high and 2% for 50 bond lengths, and 1% high and 13% for 53 coordination numbers. The index did no better than predicting no change. No formation energy or thermal conductivity was compared.", "properties": {"Young's modulus": {"bar": "missed, with an error in a change of 31%, against a bar of 22% and 143% for predicting no change", "least_change_taken_as_resolved": "37%"}, "dielectric constant κ": {"bar": "missed, with an error in a change of 23%, against a bar of 15% and 40% for predicting no change", "least_change_taken_as_resolved": "27%"}, "mean bond length": {"bar": "missed, with an error in a change of 2.7% among films, against a bar of 2% and 22% for predicting no change", "least_change_taken_as_resolved": "4%"}, "mean coordination number": {"bar": "missed, with an error in a change of 13% (15% among films), against a bar of 10% and 69% for predicting no change", "least_change_taken_as_resolved": "17%"}}, "failed": {"refractive index": "an error in a change of 76%, against a bar of 3.5% and 18% for predicting no change"}}, "atoms_in_the_cell": {"C": 95, "H": 18}, "density_g_per_cm3": 2.665, "youngs_modulus_gpa": 470.492, "mean_coordination": 3.516, "mean_bond_length_angstrom": 1.494, "formation_energy_ev_per_atom": 0.484, "pressure_gpa": 14.841, "bulk_modulus_gpa": 285.987, "shear_modulus_gpa": 191.911, "hse06_gap_between_levels_at_gamma_ev": 0.319, "failures": ["It gave no response to a field. Its gap in r²SCAN is under 0.25 eV, which is too narrow for a finite field."], "structure_from_the_learned_potential": {"cubic_cell_side_angstrom": 8.972, "positions_angstrom": {"C": [[0.985, 5.464, 1.289], [6.064, 7.881, 3.703], [0.227, 8.303, 3.18], [3.081, 0.084, 7.538], [0.378, 8.74, 5.62], [2.465, 7.154, 1.674], [6.271, 0.875, 6.938], [0.205, 4.531, 4.221], [0.473, 6.811, 3.303], [8.836, 5.851, 0.579], [4.52, 1.025, 1.765], [7.395, 7.869, 1.537], [8.545, 2.243, 2.132], [3.332, 4.581, 1.126], [6.74, 6.439, 8.553], [4.944, 7.285, 1.464], [1.879, 4.484, 0.809], [2.134, 5.234, 7.263], [5.538, 7.261, 6.519], [5.734, 0.663, 2.153], [2.024, 3.079, 6.36], [4.572, 2.623, 7.183], [3.248, 3.008, 2.92], [8.375, 8.611, 4.433], [1.451, 0.923, 1.703], [4.648, 7.606, 0.004], [8.711, 5.05, 8.308], [4.859, 8.006, 4.282], [4.361, 3.893, 3.484], [0.793, 5.581, 7.396], [1.451, 3.473, 8.816], [4.106, 3.353, 0.706], [3.353, 8.056, 8.62], [7.201, 7.662, 4.645], [2.137, 2.811, 3.861], [7.836, 6.459, 6.419], [7.421, 5.504, 7.606], [8.854, 2.309, 3.451], [8.927, 3.584, 8.843], [6.551, 4.303, 7.295], [8.456, 8.657, 1.925], [4.061, 5.444, 5.746], [7.29, 3.034, 5.097], [8.073, 3.419, 1.279], [2.433, 7.256, 6.096], [2.657, 8.85, 3.796], [2.579, 0.265, 5.064], [8.681, 0.077, 6.911], [2.923, 5.992, 6.454], [3.959, 4.102, 5.049], [3.717, 8.004, 3.453], [2.358, 3.838, 7.594], [4.529, 1.857, 5.798], [1.625, 1.817, 6.456], [2.346, 5.327, 3.329], [0.285, 6.555, 6.605], [3.714, 7.408, 2.236], [1.526, 6.243, 2.432], [8.368, 3.356, 4.362], [0.418, 0.534, 7.936], [1.808, 1.069, 7.728], [5.276, 0.681, 6.029], [7.279, 8.899, 6.887], [5.828, 2.013, 7.798], [5.633, 7.143, 8.078], [2.27, 7.618, 0.403], [5.565, 3.732, 2.7], [3.53, 2.992, 8.228], [7.557, 6.177, 4.883], [3.318, 4.511, 2.6], [3.616, 2.216, 1.709], [6.81, 3.061, 8.199], [1.478, 0.389, 3.073], [6.303, 5.32, 5.001], [4.945, 3.276, 5.859], [1.325, 0.974, 5.315], [5.515, 3.559, 1.299], [6.372, 3.941, 5.796], [2.388, 1.648, 1.114], [7.515, 6.514, 0.911], [1.576, 4.289, 4.066], [8.719, 5.857, 4.044], [3.246, 8.476, 6.114], [8.955, 1.002, 1.347], [1.095, 7.46, 5.961], [8.484, 1.16, 8.893], [6.065, 8.15, 2.143], [4.721, 8.332, 5.756], [2.493, 3.586, 5.084], [6.714, 3.389, 0.66], [8.213, 2.531, 8.132], [5.247, 6.028, 5.75], [6.935, 7.681, 6.187], [1.123, 1.631, 3.949], [2.253, 2.113, 8.746]], "H": [[5.947, 5.164, 3.993], [7.903, 0.613, 4.337], [3.63, 1.75, 5.23], [5.554, 4.607, 7.606], [1.277, 7.666, 8.953], [6.478, 1.314, 2.587], [3.899, 0.772, 7.662], [2.831, 5.984, 4.042], [3.959, 0.224, 1.33], [7.039, 5.822, 1.639], [8.183, 4.265, 1.945], [3.772, 5.455, 0.646], [6.536, 3.668, 3.139], [6.918, 2.03, 4.966], [8.515, 2.427, 7.098], [7.558, 0.585, 8.881], [5.532, 1.484, 8.713], [5.292, 6.249, 1.53]]}}, "structure_relaxed_by_dft": {"cubic_cell_side_angstrom": 8.972, "positions_angstrom": {"C": [[1.009, 5.452, 1.293], [6.072, 7.888, 3.674], [0.251, 8.272, 3.155], [3.066, 0.094, 7.528], [0.375, 8.73, 5.614], [2.469, 7.161, 1.669], [6.26, 0.868, 6.958], [0.198, 4.539, 4.235], [0.492, 6.795, 3.303], [8.846, 5.843, 0.607], [4.557, 1.056, 1.708], [7.405, 7.827, 1.554], [8.531, 2.279, 2.146], [3.355, 4.579, 1.134], [6.736, 6.436, 8.579], [4.947, 7.311, 1.445], [1.898, 4.48, 0.826], [2.129, 5.23, 7.257], [5.539, 7.258, 6.513], [5.748, 0.695, 2.175], [2.03, 3.067, 6.379], [4.575, 2.615, 7.188], [3.258, 2.998, 2.937], [8.379, 8.594, 4.412], [1.42, 0.918, 1.706], [4.64, 7.605, 8.95], [8.719, 5.053, 8.322], [4.865, 8.015, 4.258], [4.353, 3.856, 3.509], [0.794, 5.574, 7.403], [1.458, 3.469, 8.813], [4.112, 3.341, 0.719], [3.352, 8.07, 8.603], [7.2, 7.652, 4.625], [2.119, 2.825, 3.869], [7.833, 6.45, 6.415], [7.43, 5.509, 7.62], [8.854, 2.324, 3.457], [8.925, 3.589, 8.846], [6.554, 4.304, 7.307], [8.459, 8.636, 1.92], [4.062, 5.449, 5.74], [7.276, 3.035, 5.077], [8.072, 3.446, 1.274], [2.442, 7.256, 6.099], [2.653, 8.859, 3.785], [2.577, 0.281, 5.055], [8.674, 0.075, 6.905], [2.928, 5.991, 6.452], [3.959, 4.093, 5.056], [3.716, 8.035, 3.435], [2.354, 3.837, 7.608], [4.528, 1.864, 5.804], [1.604, 1.819, 6.469], [2.359, 5.318, 3.336], [0.282, 6.544, 6.6], [3.719, 7.451, 2.219], [1.546, 6.238, 2.437], [8.367, 3.371, 4.37], [0.396, 0.534, 7.952], [1.784, 1.074, 7.742], [5.283, 0.683, 6.018], [7.278, 8.902, 6.874], [5.822, 2.009, 7.817], [5.63, 7.14, 8.074], [2.275, 7.591, 0.39], [5.575, 3.736, 2.716], [3.536, 2.994, 8.236], [7.557, 6.166, 4.872], [3.318, 4.495, 2.602], [3.609, 2.201, 1.722], [6.802, 3.071, 8.202], [1.464, 0.384, 3.072], [6.301, 5.309, 4.999], [4.951, 3.282, 5.871], [1.319, 0.974, 5.321], [5.519, 3.547, 1.325], [6.371, 3.942, 5.801], [2.376, 1.63, 1.13], [7.505, 6.434, 0.992], [1.586, 4.274, 4.08], [8.725, 5.852, 4.04], [3.245, 8.487, 6.101], [8.898, 1.034, 1.379], [1.097, 7.459, 5.974], [8.449, 1.17, 8.895], [6.067, 8.196, 2.077], [4.724, 8.326, 5.737], [2.491, 3.582, 5.105], [6.712, 3.406, 0.666], [8.204, 2.542, 8.127], [5.253, 6.019, 5.75], [6.933, 7.676, 6.165], [1.108, 1.625, 3.951], [2.236, 2.117, 8.761]], "H": [[5.933, 5.152, 3.992], [7.911, 0.603, 4.313], [3.643, 1.747, 5.208], [5.549, 4.616, 7.6], [1.295, 7.568, 8.899], [6.383, 1.309, 2.805], [3.863, 0.801, 7.662], [2.858, 5.971, 4.046], [4.113, 0.309, 1.08], [7.009, 5.702, 1.652], [8.187, 4.311, 1.926], [3.82, 5.442, 0.652], [6.554, 3.716, 3.152], [6.898, 2.035, 4.908], [8.497, 2.434, 7.088], [7.51, 0.618, 8.887], [5.518, 1.491, 8.739], [5.304, 6.278, 1.52]]}}, "run_times": ["melt and quenches on learned NEPs in LAMMPS, and an anneal on PET-MAD-S 1.6, 6 runs (112 to 113 atoms): 3,844 to 5,460 s each on 4 vCPUs (AMD EPYC, Intel Xeon).", "r²SCAN+rVV10 relaxation in VASP, 4 runs (112 to 113 atoms): 250 to 376 s each on 16 vCPUs (AMD EPYC, Intel Xeon).", "a step, with no result, 3 runs: 40 to 63 s each on 16 vCPUs (AMD EPYC, Intel Xeon).", "r²SCAN+rVV10 elastic constants in VASP, 4 runs (112 to 113 atoms): 368 to 812 s each on 16 vCPUs (AMD EPYC, Intel Xeon).", "HSE06 levels in VASP, 3 runs (112 to 113 atoms): 72 to 229 s each on 16 vCPUs (AMD EPYC, Intel Xeon).", "r²SCAN optical spectrum in VASP, 3 runs (112 to 113 atoms): 272 to 438 s each on 16 vCPUs (Intel Xeon)."]}